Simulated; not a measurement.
{"material": "amorphous SiO₂/largely crystalline HfO₂ with an oxide layer of 75% Sc and 25% V", "family": "dipole layers between amorphous silica and largely crystalline hafnia", "design": {"dopant": "V", "codopant": "Sc", "share": 75}, "added_cations_1e14_per_cm2": {"Sc": 5.44, "V": 1.81}, "method": "Learned potentials made this structure. NEP89 quenched the two films, and PET-MAD relaxed them, and then, with every mass set to 25 u, melted the middle of the stack at 5000 K, held it at 3200 K for 4.5 ps, cooled it to 1400 K in 9 ps and then to 100 K, and relaxed it. r²SCAN at 500 eV (PAW, Γ point, dipole correction) then relaxed it for up to 12 steps, towards 0.12 eV/Å. Atoms tagged 0 stayed where the potentials put them, and those tagged 2 moved as one body. The undoped stacks' and crystalline oxides' values were calculated beforehand in the DFT code, with the same PAW files. A threshold shift is the vacuum step of a blank, which is the same stack with a layer of HfO₂, less this stack's.", "check_against_measurements": "This method missed its check: for six elements, differences between mean shifts were 0.32 V off, where 0.25 was allowed and predicting no change gives 0.44. That supports a large change's direction, and not its size. The other quantities are unchecked. Measured with Sc alone, in other stacks: −0.05 V for a whole film of its oxide, with fixed charge taken out (Adachi et al., ECS Transactions 11(4), 157, 2007). No measured shift was compared for V.", "limits": "There is no silicon channel, gate metal or fixed charge, and the layer was put at the interface by hand. The potentials have no explicit long-range electrostatics. PET-MAD's energies favour large dipoles more than r²SCAN's do, so it probably exaggerates differences between layers. The slab's free faces can set its gap. The melt's height is fixed by an assumed volume for each oxide, which the added thickness mostly repeats.", "note": "This is one small glass. Its step scatters from glass to glass by 0.6 to 1.2 V, depending on the layer, so only the mean of many is a prediction. A state's shares are as the DFT code divides it among the atoms, and another division would give other shares.", "zero_of_the_shifts": "The blank only adds HfO₂ to HfO₂, which should shift nothing, yet its vacuum step lies 0.26 ± 0.05 V from that of the stack with no layer, for an unknown cause. So the zero of these shifts is unsure by about that much, and those from the blank were mostly more negative than the measured ones. This layer's mean shift is negative from the blank and positive from the stack with no layer, so the calculation doesn't show which way it moves a threshold.", "threshold_shift_of_all_cells_V": {"mean": -0.195, "standard_error": 0.083, "cells": 126, "mean_from_the_stack_with_no_layer": 0.074}, "r2SCAN": {"vacuum_step_hafnia_less_silica_eV": -1.714, "slab_gap_eV": 2.949, "highest_filled_state_shares": {"O": 0.96, "Si": 0.03, "Hf": 0.0, "V": 0.0, "Sc": 0.01}, "lowest_empty_state_shares": {"O": 0.27, "Si": 0.01, "Hf": 0.02, "V": 0.68, "Sc": 0.02}, "threshold_shift_V": -0.141, "largest_force_left_eV_per_angstrom": 0.117, "dopants": {"Sc": {"effective_coordination_number": 4.41, "oxygen_bond_angstrom": 2.056, "share_of_its_oxygens_on_Si": 0.64, "share_of_its_oxygens_on_Hf": 0.36}, "V": {"effective_coordination_number": 3.86, "oxygen_bond_angstrom": 1.703, "share_of_its_oxygens_on_Si": 0.38, "share_of_its_oxygens_on_Hf": 0.38}}, "Si_O_Si_bridges": 40, "oxygens_on_one_Si": 16, "O_O_bonds": 0}, "structure_from_the_learned_potentials": {"cell_angstrom": [10.5, 10.5, 29.0], "elements": "O O O O O O O O O O Si O O Si O Si O Si Si Si O O Si O Si Si O O O O O O O O O Si Si Si Si O O O O Si Si Si Si O O O O O O Si O Si Si Si O Si Si O O O Si O O O O O O O Hf O O Hf O O O Hf Hf O Hf O Hf Hf Hf Hf O Hf O O Hf O O O Hf Hf Hf O O O O O O O O O O O O Hf Hf O Hf Hf O O O Hf O O Hf O O O O O Hf O O O O O O Hf O O Hf O O O O Hf O V Sc Sc V O O O O O O Sc Sc Sc O O O O O Sc O O", "tags": "0000001010011001100101110011100000010111111100110101001010111010101111111112112222111122112121221122222111122212112212111111212121221221221122221111111111111111111111", "positions_angstrom": [[5.554, 1.892, 6.207], [6.562, 4.452, 5.699], [10.26, 9.547, 7.645], [0.335, 1.472, 8.763], [4.855, 10.169, 7.572], [3.696, 0.195, 5.231], [10.071, 3.573, 11.373], [0.95, 10.071, 5.318], [7.903, 4.093, 16.427], [6.982, 8.707, 7.673], [5.445, 3.518, 6.502], [3.672, 6.094, 14.595], [2.336, 0.024, 11.916], [2.313, 3.588, 6.135], [0.058, 5.784, 7.91], [3.189, 7.412, 9.116], [1.904, 2.693, 12.097], [0.138, 5.9, 6.296], [1.889, 1.726, 8.367], [1.942, 9.2, 10.981], [4.656, 7.613, 8.477], [3.228, 8.498, 10.34], [5.005, 5.401, 14.092], [8.049, 3.789, 9.581], [2.177, 0.62, 5.691], [10.296, 10.442, 8.973], [7.836, 4.823, 11.949], [0.874, 5.088, 12.983], [8.041, 2.019, 11.532], [8.821, 9.131, 5.614], [3.919, 3.954, 6.044], [5.776, 3.847, 8.091], [0.394, 7.495, 5.946], [2.238, 0.575, 7.3], [6.264, 9.827, 5.431], [6.398, 8.93, 11.487], [7.304, 8.705, 6.059], [2.866, 1.593, 11.407], [1.01, 6.443, 9.049], [6.298, 5.825, 15.052], [8.933, 0.104, 9.832], [6.162, 5.548, 10.058], [2.571, 5.926, 9.527], [10.396, 1.896, 15.283], [7.601, 5.665, 6.142], [6.919, 4.729, 8.895], [8.658, 0.496, 11.417], [5.183, 8.994, 12.534], [7.612, 5.646, 7.764], [1.796, 7.736, 8.3], [9.173, 5.46, 5.695], [1.354, 8.255, 12.148], [2.057, 3.175, 7.683], [10.387, 9.056, 6.102], [0.883, 9.706, 9.921], [5.102, 0.3, 6.088], [6.642, 5.902, 11.562], [5.566, 8.991, 8.437], [10.466, 2.778, 13.925], [9.768, 7.873, 15.524], [8.484, 3.521, 11.121], [7.103, 7.134, 5.604], [7.145, 7.447, 11.551], [1.957, 2.213, 5.269], [0.614, 3.538, 12.633], [1.336, 4.87, 5.785], [5.924, 9.318, 9.972], [5.405, 5.786, 12.575], [4.288, 1.472, 12.124], [0.096, 6.627, 10.346], [2.758, 1.634, 9.772], [7.504, 10.004, 11.952], [4.559, 3.056, 18.532], [8.578, 8.838, 16.166], [8.142, 6.965, 20.091], [1.263, 7.256, 22.236], [7.118, 6.404, 17.751], [8.304, 4.407, 19.894], [8.262, 5.891, 23.712], [10.013, 4.591, 23.341], [4.765, 2.007, 22.24], [4.765, 5.888, 23.709], [10.01, 5.514, 19.658], [8.175, 1.719, 20.109], [1.182, 2.983, 18.371], [8.333, 8.225, 18.45], [6.511, 9.84, 23.338], [6.516, 4.595, 23.339], [8.871, 1.614, 15.754], [6.553, 0.248, 19.602], [6.511, 8.367, 21.947], [1.259, 4.463, 19.889], [1.262, 2.005, 22.241], [1.291, 6.992, 20.08], [1.262, 8.696, 23.762], [8.261, 0.638, 23.716], [4.583, 8.332, 18.197], [10.0, 0.303, 19.707], [10.011, 9.842, 23.34], [3.014, 3.117, 21.955], [10.013, 3.117, 21.953], [8.26, 8.697, 23.759], [4.766, 3.448, 23.766], [4.65, 9.77, 19.664], [9.082, 6.359, 15.606], [2.878, 6.996, 17.984], [4.909, 6.982, 19.779], [4.759, 0.638, 23.711], [10.013, 8.367, 21.949], [3.013, 8.368, 21.949], [9.998, 1.666, 18.297], [8.262, 7.255, 22.234], [2.947, 5.632, 19.583], [10.005, 8.098, 13.921], [4.762, 7.256, 22.235], [3.014, 4.591, 23.342], [1.311, 1.745, 20.089], [1.264, 5.887, 23.71], [8.236, 9.658, 19.95], [6.515, 5.468, 19.675], [0.78, 7.942, 16.202], [2.938, 1.6, 18.026], [1.128, 8.194, 18.379], [2.738, 9.553, 17.741], [8.264, 3.448, 23.766], [9.985, 9.433, 18.204], [10.01, 5.839, 21.754], [3.433, 1.496, 14.831], [8.263, 2.005, 22.241], [4.8, 1.719, 20.028], [1.262, 3.445, 23.769], [3.005, 0.59, 21.755], [7.048, 1.211, 17.847], [3.013, 5.84, 21.755], [10.008, 0.589, 21.756], [2.92, 0.332, 19.627], [4.762, 8.696, 23.762], [6.51, 0.59, 21.755], [8.329, 2.947, 18.382], [6.533, 9.158, 18.103], [1.26, 0.637, 23.714], [6.514, 5.84, 21.752], [6.516, 3.118, 21.952], [3.011, 9.843, 23.34], [5.032, 3.752, 14.074], [7.591, 5.667, 16.196], [0.687, 9.747, 13.463], [7.539, 0.25, 16.136], [4.952, 2.262, 14.976], [0.538, 0.386, 15.096], [4.634, 4.511, 19.985], [2.7, 9.474, 14.593], [1.29, 9.666, 19.886], [2.941, 4.182, 18.085], [10.022, 4.146, 18.087], [2.982, 7.654, 15.584], [0.077, 6.704, 12.299], [2.28, 0.502, 16.18], [4.684, 8.212, 16.263], [9.972, 0.261, 12.314], [1.054, 2.404, 16.331], [6.414, 3.813, 18.454], [9.97, 6.918, 18.237], [4.2, 10.384, 13.405], [5.997, 0.862, 14.765], [5.05, 2.713, 16.541]]}, "structure_after_r2SCAN": {"cell_angstrom": [10.5, 10.5, 29.0], "elements": "O O O O O O O O O O Si O O Si O Si O Si Si Si O O Si O Si Si O O O O O O O O O Si Si Si Si O O O O Si Si Si Si O O O O O O Si O Si Si Si O Si Si O O O Si O O O O O O O Hf O O Hf O O O Hf Hf O Hf O Hf Hf Hf Hf O Hf O O Hf O O O Hf Hf Hf O O O O O O O O O O O O Hf Hf O Hf Hf O O O Hf O O Hf O O O O O Hf O O O O O O Hf O O Hf O O O O Hf O V Sc Sc V O O O O O O Sc Sc Sc O O O O O Sc O O", "tags": "0000001010011001100101110011100000010111111100110101001010111010101111111112112222111122112121221122222111122212112212111111212121221221221122221111111111111111111111", "positions_angstrom": [[5.554, 1.892, 6.207], [6.562, 4.452, 5.699], [10.26, 9.547, 7.645], [0.335, 1.472, 8.763], [4.855, 10.169, 7.572], [3.696, 0.195, 5.231], [10.036, 3.759, 11.256], [0.95, 10.071, 5.318], [7.601, 4.378, 16.237], [6.982, 8.707, 7.673], [5.445, 3.518, 6.502], [3.491, 6.362, 14.421], [2.33, 0.132, 11.867], [2.313, 3.588, 6.135], [0.058, 5.784, 7.91], [3.181, 7.441, 9.108], [1.869, 2.824, 11.996], [0.138, 5.9, 6.296], [1.889, 1.726, 8.367], [1.959, 9.265, 10.986], [4.656, 7.613, 8.477], [3.218, 8.538, 10.324], [4.828, 5.681, 13.917], [8.016, 3.788, 9.581], [2.177, 0.62, 5.691], [10.296, 10.442, 8.973], [7.729, 4.874, 11.947], [0.858, 5.242, 12.888], [8.048, 2.093, 11.542], [8.821, 9.131, 5.614], [3.919, 3.954, 6.044], [5.776, 3.847, 8.091], [0.394, 7.495, 5.946], [2.238, 0.575, 7.3], [6.264, 9.827, 5.431], [6.391, 9.01, 11.491], [7.304, 8.705, 6.059], [2.848, 1.699, 11.368], [1.005, 6.505, 9.013], [6.113, 6.175, 14.848], [8.912, 0.136, 9.799], [6.173, 5.628, 9.996], [2.537, 5.972, 9.535], [10.197, 2.124, 15.101], [7.601, 5.665, 6.142], [6.919, 4.729, 8.895], [8.648, 0.573, 11.369], [5.179, 9.119, 12.541], [7.612, 5.646, 7.764], [1.815, 7.771, 8.25], [9.173, 5.46, 5.695], [1.394, 8.355, 12.194], [2.057, 3.175, 7.683], [10.387, 9.056, 6.102], [0.868, 9.702, 9.93], [5.102, 0.3, 6.088], [6.591, 5.995, 11.506], [5.566, 8.991, 8.437], [10.346, 2.956, 13.73], [9.545, 8.131, 15.342], [8.444, 3.601, 11.124], [7.103, 7.134, 5.604], [7.137, 7.525, 11.557], [1.957, 2.213, 5.269], [0.592, 3.704, 12.496], [1.336, 4.87, 5.785], [5.914, 9.352, 9.969], [5.25, 5.967, 12.391], [4.262, 1.616, 12.105], [0.085, 6.79, 10.29], [2.782, 1.666, 9.742], [7.504, 10.086, 11.937], [4.261, 3.455, 18.331], [8.351, 9.091, 15.968], [7.858, 7.353, 19.882], [0.974, 7.662, 22.027], [6.887, 6.74, 17.542], [8.02, 4.796, 19.702], [7.974, 6.296, 23.502], [9.724, 4.996, 23.131], [4.476, 2.412, 22.03], [4.476, 6.293, 23.499], [9.723, 5.904, 19.452], [7.885, 2.111, 19.916], [0.894, 3.378, 18.156], [8.066, 8.608, 18.247], [6.222, 10.245, 23.129], [6.227, 5.0, 23.13], [8.658, 1.87, 15.512], [6.299, 0.644, 19.397], [6.222, 8.773, 21.737], [0.976, 4.863, 19.684], [0.973, 2.411, 22.031], [1.016, 7.398, 19.871], [0.973, 9.102, 23.552], [7.972, 1.043, 23.506], [4.328, 8.727, 18.02], [9.719, 0.699, 19.5], [9.722, 10.247, 23.13], [2.725, 3.522, 21.745], [9.724, 3.523, 21.743], [7.971, 9.102, 23.549], [4.477, 3.853, 23.556], [4.401, 10.178, 19.473], [8.896, 6.604, 15.455], [2.611, 7.389, 17.768], [4.634, 7.382, 19.582], [4.47, 1.043, 23.502], [9.724, 8.772, 21.74], [2.724, 8.774, 21.74], [9.709, 2.071, 18.108], [7.973, 7.661, 22.024], [2.656, 6.022, 19.368], [9.84, 8.3, 13.75], [4.473, 7.661, 22.025], [2.725, 4.996, 23.132], [1.038, 2.149, 19.879], [0.975, 6.292, 23.5], [7.965, 10.043, 19.749], [6.234, 5.844, 19.477], [0.552, 8.28, 16.02], [2.682, 1.992, 17.837], [0.856, 8.598, 18.181], [2.514, 9.937, 17.594], [7.975, 3.854, 23.556], [9.707, 9.837, 17.99], [9.721, 6.244, 21.544], [3.236, 1.798, 14.657], [7.974, 2.41, 22.031], [4.514, 2.132, 19.826], [0.973, 3.85, 23.559], [2.716, 0.995, 21.545], [6.851, 1.58, 17.648], [2.724, 6.246, 21.545], [9.72, 0.994, 21.546], [2.658, 0.732, 19.436], [4.473, 9.101, 23.553], [6.221, 0.995, 21.545], [8.041, 3.339, 18.187], [6.28, 9.561, 17.874], [0.971, 1.042, 23.504], [6.226, 6.245, 21.542], [6.227, 3.524, 21.742], [2.722, 10.248, 23.13], [4.858, 4.033, 13.964], [7.367, 5.971, 16.014], [0.65, 9.904, 13.422], [7.332, 0.529, 15.973], [4.758, 2.526, 14.814], [0.365, 0.618, 14.998], [4.336, 4.915, 19.779], [2.57, 9.754, 14.528], [1.012, 10.074, 19.68], [2.65, 4.589, 17.863], [9.736, 4.548, 17.878], [2.782, 7.892, 15.454], [0.049, 6.859, 12.222], [2.095, 0.841, 16.036], [4.471, 8.515, 16.101], [9.986, 0.393, 12.226], [0.806, 2.705, 16.163], [6.121, 4.196, 18.266], [9.704, 7.319, 18.044], [4.176, 10.532, 13.375], [5.782, 1.082, 14.65], [4.833, 2.957, 16.388]]}, "run_times": ["melt and quench of 2 cells with the learned potential PET-MAD, 64 runs (166 atoms): 2,687 to 6,491 s each on 4 vCPUs (AMD EPYC, Intel Xeon).", "r²SCAN relaxation, 128 runs (166 atoms): 112 to 1,077 s each on 16 vCPUs (AMD EPYC, Intel Xeon).", "HSE06 single point, 4 runs (166 atoms): 555 to 1,062 s each on 16 vCPUs (AMD EPYC, Intel Xeon)."]}